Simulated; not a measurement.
{"formula": "Ca2Rh4ZnSb3", "space_group": "P-4m2", "property": "relaxed structure and formation energy", "method": {"name": "r²SCAN", "program": "dft", "known_error": "On compounds other than oxides and halides in our tests, it missed measured formation enthalpies by 0.06 eV per atom and volumes by 1.6% on average. Its competing phases and elements may have used any of our builds. Put on one zero, their energies agreed within 0.13 meV per atom in nine of ten, but about one magnetic run in fifty ended in another state."}, "notes": ["A learned potential took the relaxation's first steps, and DFT finished it. No distortion of lower symmetry was looked for, except any that an order of spins or orbitals brings, so the crystal may be unstable against one.", "The values with spin–orbit coupling rest on a further run, with no atom moved. All the others leave it out.", "The hull is built from a list of measured and predicted phases of these elements, in the same method. Most of those were relaxed by a learned potential and then loosely by DFT, which in a few left the potential's cell as it was.", "In our tests the cohesive energies of 22 transition metals missed by 0.4 eV per atom on average, and a compound carries its elements' errors in proportion.", "The states at the Fermi level are averaged over about 0.1 eV.", "A label such as Rh1 counts that element's sites, in the structure's order.", "Our list of phases has no other structure of this formula, so none was compared."], "values": {"formation_energy_eV_per_atom": -0.737, "energy_above_hull_meV_per_atom": 38, "cohesive_energy_eV_per_atom": 4.24, "band_gap_eV": 0.0, "states_at_fermi_level_per_eV_per_atom": 0.52, "unenhanced_sommerfeld_coefficient_mJ_per_K2_per_mol_of_atoms": 1.22, "density_g_per_cm3": 7.58, "volume_Å3_per_atom": 20.22, "magnetic_order": "none", "formation_energy_with_spin_orbit_eV_per_atom": -0.732, "band_gap_with_spin_orbit_eV": 0.0, "states_at_fermi_level_with_spin_orbit_per_eV_per_atom": 0.52, "dimensions_of_bonding": 3, "is_polar": false, "nearest_neighbours_Å": {"Rh–Sb": 2.54, "Rh–Zn": 2.57, "Ca–Rh": 3.29}, "neighbours": {"Ca": "8 Rh (4 at 3.29 and 4 at 3.53 Å), 6 Sb (4 at 3.33 and 2 at 3.40 Å) and 2 Zn at 3.40 Å", "Rh1 and Rh2": "4 Sb at 2.62 Å, 4 Rh at 3.05 Å and 4 Ca at 3.53 Å", "Rh3": "3 Sb (1 at 2.54 and 2 at 2.57 Å), 2 Zn at 2.57 Å and 4 Ca at 3.29 Å", "Zn": "4 Rh at 2.57 Å, 4 Sb at 3.05 Å and 4 Ca at 3.40 Å [distorted cuboctahedron]", "Sb1": "4 Rh at 2.57 Å, 4 Zn at 3.05 Å and 4 Ca at 3.40 Å [distorted cuboctahedron]", "Sb2": "5 Rh (1 at 2.54 and 4 at 2.62 Å) and 4 Ca at 3.33 Å"}, "lowest_mixture_of_other_formulas": [{"formula": "Ca4Rh7Sb6", "space_group": "Im-3m", "share_of_atoms": 0.648, "formation_energy_eV_per_atom": -0.829, "structure_is_from": "Alexandria"}, {"formula": "Rh4Zn3Sb", "space_group": "I4/mmm", "share_of_atoms": 0.267, "formation_energy_eV_per_atom": -0.509, "structure_is_from": "Alexandria"}, {"formula": "Ca5Sb4", "space_group": "Cmce", "share_of_atoms": 0.086, "formation_energy_eV_per_atom": -1.189, "structure_is_by_analogy": true}], "energy_above_that_mixture_meV_per_atom": 38}, "structure": {"cell": {"a": 4.318, "c": 10.844}, "sites": [["Ca", "2g", 0, 0.5, 0.258], ["Rh", "1a", 0, 0, 0], ["Rh", "1b", 0.5, 0.5, 0], ["Rh", "2g", 0, 0.5, 0.6292], ["Zn", "1c", 0.5, 0.5, 0.5], ["Sb", "1d", 0, 0, 0.5], ["Sb", "2g", 0, 0.5, 0.8639]], "relaxed_in": "r²SCAN", "before_relaxation": {"source": "a calculated one from the Alexandria database", "space_group": "P-4m2", "cell": {"a": 4.337, "c": 10.99}, "sites": [["Ca", "2g", 0, 0.5, 0.2577], ["Rh", "1a", 0, 0, 0], ["Rh", "1b", 0.5, 0.5, 0], ["Rh", "2g", 0, 0.5, 0.6307], ["Zn", "1c", 0.5, 0.5, 0.5], ["Sb", "1d", 0, 0, 0.5], ["Sb", "2g", 0, 0.5, 0.8641]]}}, "notes_on_the_results": {"notes": ["The formation energy is relative to fcc Ca, fcc Rh, hcp Zn and rhombohedral Sb.", "No lower state came from starting with parallel or opposed spins."]}, "run_times": {"relaxation_and_ground_state": ["The learned potential PET-MAD, first guess at the structure, which DFT may not use (10 atoms): 14 s on 4 vCPUs (AMD EPYC).", "r²SCAN single point, 9 runs (10 atoms): from 16 s (192 k-points, light settings) to 33 s (432 k-points) on 4 vCPUs (AMD EPYC), summing to 3.6 min.", "r²SCAN single point, 3 runs (20 atoms, spin-polarised, light settings): from 23 s (98 k-points) to 40 s (128 k-points) on 16 vCPUs, summing to 90 s.", "r²SCAN relaxation (10 atoms, 196 k-points, 6 steps): 14 s on 16 vCPUs (AMD EPYC).", "r²SCAN single point with band energies (10 atoms, 256 k-points, bands at 121 k-points): 16 s on 16 vCPUs (AMD EPYC).", "r²SCAN single point with density of states (10 atoms, 147 k-points, 1,176-point k-mesh for the density of states): 16 s on 16 vCPUs (AMD EPYC).", "r²SCAN+SOC single point with density of states (10 atoms, 147 k-points, 1,176-point k-mesh for the density of states): 47 s on 16 vCPUs (AMD EPYC).", "Together these used 64 vCPU-minutes."]}}